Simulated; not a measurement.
{"formula": "AgBSe2", "space_group": "I-42d", "property": "Seebeck coefficient against doping and temperature", "of": {"carriers": "electrons"}, "method": {"name": "Boltzmann equation at a constant relaxation time, on r²SCAN's bands with spin–orbit coupling", "program": "The DFT code and BoltzTraP2 26.3.1", "known_error": "In our only tests with gaps over 1 eV in r²SCAN, on three oxides and TiCoSb, whose gaps reach 2.2 eV, it fell short of all 14 measured coefficients, typically by a third."}, "notes": ["BoltzTraP2 interpolated the bands from 264 k-points that symmetry leaves distinct, and misses further points near the edges by about 1 meV.", "Each mass is that of one parabolic band with as many electrons and the same conductivity or Seebeck coefficient.", "The values without an axis are for grains of all orientations side by side.", "While one sign of carrier conducts, the coefficient depends on how the relaxation time changes with energy, and not on its length. The second set of values has scattering in proportion to the density of states, which in doped crystals missed measurements by more, nearly always falling short, and sometimes had the wrong sign.", "Doping only moves the Fermi level in the static crystal's bands, which is crude at 10²¹ per cm³. Phonon drag and polarons are left out, and whether the crystal can be so doped or so heated isn't calculated.", "The remaining notes are on the crystal's structure and ground state.", "r²SCAN puts Cu's and Ag's filled d levels too high, so such a compound's gap is typically 0.6 to 1.1 eV too narrow, and can close."], "values": {"net_doping_per_cm3": [1e+18, 1e+19, 1e+20, 1e+21], "seebeck_coefficient_microvolt_per_K": {"300 K": [-388, -199, -65, -55], "600 K": [-486, -292, -130, -94], "900 K": [-567, -372, -202, -123]}, "seebeck_coefficient_with_scattering_by_density_of_states_microvolt_per_K": {"300 K": [-329, -151, -35, 12], "600 K": [-424, -231, -70, 33], "900 K": [-480, -285, -106, 22]}, "seebeck_coefficient_by_axis_microvolt_per_K": {"a": {"300 K": [-386, -198, -64, -60], "600 K": [-485, -291, -130, -100], "900 K": [-569, -374, -207, -130]}, "c": {"300 K": [-390, -201, -66, -46], "600 K": [-488, -294, -130, -82], "900 K": [-563, -368, -196, -110]}}, "conductivity_over_relaxation_time_1e18_per_ohm_m_s": {"300 K": [0.096, 0.94, 8.3, 59], "600 K": [0.088, 0.87, 8.0, 55], "900 K": [0.078, 0.77, 7.1, 49]}, "conductivity_over_relaxation_time_by_axis_1e18_per_ohm_m_s": {"a": {"300 K": [0.089, 0.87, 7.6, 57], "600 K": [0.081, 0.8, 7.2, 54], "900 K": [0.072, 0.71, 6.6, 48]}, "c": {"300 K": [0.11, 1.1, 9.9, 63], "600 K": [0.1, 1.0, 9.4, 59], "900 K": [0.091, 0.9, 8.3, 52]}}, "fermi_level_above_the_conduction_band_bottom_eV": {"300 K": [-0.05, 0.02, 0.16, 0.45], "600 K": [-0.16, -0.03, 0.14, 0.43], "900 K": [-0.3, -0.11, 0.1, 0.39]}, "conductivity_mass_in_electron_masses": {"300 K": [0.29, 0.3, 0.34, 0.48], "600 K": [0.32, 0.32, 0.35, 0.51], "900 K": [0.36, 0.36, 0.39, 0.57]}, "seebeck_mass_in_electron_masses": {"300 K": [0.44, 0.44, 0.47, 1.9], "600 K": [0.47, 0.48, 0.54, 1.7], "900 K": [0.59, 0.6, 0.7, 1.6]}, "highest_power_factor_over_relaxation_time_1e10_W_per_m_K2_s": {"300 K": 18, "600 K": 48, "900 K": 75}, "doping_at_that_power_factor_per_cm3": {"300 K": 1e+21, "600 K": 1e+21, "900 K": 1e+21}, "seebeck_coefficient_at_that_power_factor_microvolt_per_K": {"300 K": -55, "600 K": -94, "900 K": -123}, "with_a_coefficient_of_at_least_100_microvolt_per_K": {"highest_power_factor_over_relaxation_time_1e10_W_per_m_K2_s": {"300 K": 4.1, "600 K": 39}, "doping_at_that_power_factor_per_cm3": {"300 K": 3e+19, "600 K": 7e+20}, "seebeck_coefficient_at_that_power_factor_microvolt_per_K": {"300 K": -132, "600 K": -100}}, "gap_of_these_bands_eV": 2.1}, "structure": {"cell": {"a": 5.79, "c": 9.119}, "sites": [["Ag", "4a", 0, 0, 0], ["B", "4b", 0, 0, 0.5], ["Se", "8d", 0.3302, 0.25, 0.125]], "relaxed_in": "r²SCAN", "starting_structure": "a calculated one from the Alexandria database"}, "ground_state": {"method": "r²SCAN", "program": "dft", "energy_above_hull_meV_per_atom": 54, "magnetic_order": "none"}, "notes_on_the_results": {"notes": ["The bands have a gap of 2.10 eV, against a gap of 2.14 eV without spin–orbit coupling.", "Within 0.3 eV of their bottom, the conduction bands have minima at Γ (one valley, shared by 2 bands).", "The highest power factor is sought among the dopings of 10¹⁷ to 10²¹ per cm³ that give the coefficient the carriers' own sign, and leave the Fermi level within 0.5 eV of the gap. At 300, 600 and 900 K it is still rising at one of those limits. At 300 and 600 K its coefficient is under 100 μV/K in size, so the carriers' own conduction of heat would leave a poor thermoelectric."]}, "run_times": {"this_property": ["r²SCAN+SOC single point with band energies, 3 runs (8 atoms, 75 k-points): from 11 s (bands at 30 k-points) to 27 s (bands at 137 k-points) on 16 vCPUs (AMD EPYC), summing to 61 s.", "r²SCAN+SOC single point with band energies (8 atoms, 75 k-points, bands at 12 k-points): 18 s on 4 vCPUs (AMD EPYC).", "BoltzTraP2, band interpolation and Boltzmann transport (8 atoms, 16 bands, 264 irreducible k-points): 17 s on 4 vCPUs (AMD EPYC).", "BoltzTraP2, band interpolation and search for valleys (8 atoms, 16 bands, 264 irreducible k-points): 15 s on 4 vCPUs (AMD EPYC).", "Together these used 20 vCPU-minutes."]}}